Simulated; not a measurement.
{"material": "amorphous Sn₀.₈Zr₀.₂O₂ on 4H-SiC", "family": "amorphous insulators on GaN and silicon carbide", "design": {"channel": "4H-SiC", "host": "Sn", "guest": "Zr", "share": 0.2, "nitrogen": 0}, "what": "one cell of amorphous Sn₀.₈Zr₀.₂O₂", "formula": "Sn28Zr7O70", "method": "Quenched from the melt with the learned potential PET-MAD, which also gave the vibrations, and relaxed with its cell in r²SCAN (our DFT code). The gap with vibrations is from one snapshot, so its difference from the gap at rest is noisy. A gap is at Γ. It passes over one filled level for every 20 anions, and up to as many empty ones that are spread over fewer than ten atoms. The optical permittivity is from r²SCAN in VASP.", "check_against_measurements": {"summary": "Barriers for holes were compared with 18 photoemission values from three groups, mostly of simple oxides on GaN. A change of insulator within one group's values was 0.63 eV off, against 1.03 eV for predicting no change, but among the metal oxides alone it was hardly better than predicting no change. Barriers for electrons failed the same check (1.6 eV off, no better than no change), and oxynitrides, the interface's own dipole and the other properties are unchecked.", "properties": {"barrier for holes": {"bar": "missed, with an error in a change of 0.63 eV, where 0.5 was allowed and predicting no change gives 1.03", "least_change_taken_as_resolved": "0.65 eV"}}, "failed": {"barrier for electrons": "an error in a change of 1.63 eV, against a bar of 0.50 and 1.60 for predicting no change"}}, "known_limit": "Against 12 measured cases on GaN and SiC, ten of this method's conduction edges were within about 0.8 eV, as often high as low. MgO's was about 3 eV too low, and that of an oxide of Al and Ti 1.5 eV too high. So a change in the barrier for electrons between insulators was no better than predicting none.", "caveats": ["By our own rule, a cell is partly crystallised if its cations' strongest Bragg peak is over half a perfect crystal's. Glassy ones have 0.15 to 0.4 of it, and some lie between.", "The hybrid's gaps of these glasses can miss those of real films by about 2 eV either way. Silica's is 9.9 eV against a measured 8.9 (Afanas'ev and Stesmans, 2000), and MgO's barriers on GaN are 2.3 eV for holes and 0.1 for electrons, against a measured 1.2 and 2.8 (Supardan and colleagues, 2019)."], "quench_ps": 14.7, "partly_crystallised": false, "density_g_cm3": 5.725, "optical_permittivity_zz": 3.926, "gap_ev": {"r2scan": 2.072, "hse06": 3.101, "dielectric_dependent_pbe0": 3.883, "dielectric_dependent_pbe0_with_vibrations": 3.726}, "cations": {"Sn": {"anions_around": 5.464, "median_bond_angstrom": 2.061}, "Zr": {"anions_around": 6.286, "median_bond_angstrom": 2.12}}, "largest_force_left_ev_angstrom": 0.032, "structure_from_learned_potential": {"lattice_angstrom": [[11.406, 0.0, 0.0], [0.0, 11.406, 0.0], [0.0, 0.0, 11.406]], "sites_fractional": [["Sn", 0.5097, 0.2488, 0.5962], ["O", 0.8605, 0.0775, 0.8549], ["Sn", 0.4848, 0.9464, 0.0039], ["Zr", 0.6277, 0.5333, 0.4507], ["Sn", 0.0772, 0.8528, 0.7135], ["O", 0.2062, 0.6794, 0.366], ["O", 0.4893, 0.0589, 0.6159], ["Sn", 0.0872, 0.157, 0.6524], ["Zr", 0.2315, 0.8406, 0.4148], ["O", 0.1742, 0.9954, 0.6729], ["Sn", 0.2996, 0.1538, 0.0918], ["O", 0.597, 0.9962, 0.1639], ["O", 0.3904, 0.344, 0.705], ["O", 0.8544, 0.5049, 0.9445], ["O", 0.4439, 0.1131, 0.9736], ["O", 0.2012, 0.7465, 0.9919], ["O", 0.7564, 0.5595, 0.5763], ["Sn", 0.1908, 0.51, 0.3591], ["O", 0.6204, 0.7012, 0.3656], ["O", 0.3194, 0.5645, 0.9788], ["O", 0.9902, 0.4281, 0.704], ["Sn", 0.8041, 0.7252, 0.6257], ["O", 0.9661, 0.6325, 0.6186], ["Sn", 0.352, 0.9828, 0.6932], ["Sn", 0.0119, 0.1006, 0.9433], ["O", 0.4438, 0.6207, 0.7759], ["Zr", 0.7713, 0.7185, 0.2792], ["O", 0.6452, 0.902, 0.9417], ["O", 0.3605, 0.9785, 0.1321], ["O", 0.299, 0.0237, 0.3825], ["O", 0.5948, 0.554, 0.9859], ["O", 0.3151, 0.137, 0.765], ["O", 0.3574, 0.8548, 0.5633], ["O", 0.1415, 0.0888, 0.058], ["Sn", 0.8469, 0.1796, 0.4608], ["O", 0.4726, 0.7645, 0.0024], ["O", 0.2151, 0.7382, 0.7458], ["Sn", 0.4374, 0.3308, 0.318], ["Sn", 0.7671, 0.0368, 0.1979], ["O", 0.0502, 0.4535, 0.4365], ["O", 0.3288, 0.4264, 0.4187], ["O", 0.0219, 0.0555, 0.5181], ["Sn", 0.6442, 0.7201, 0.9654], ["Sn", 0.4254, 0.2401, 0.8498], ["O", 0.007, 0.7202, 0.8214], ["Sn", 0.342, 0.723, 0.8763], ["O", 0.4228, 0.1828, 0.2186], ["O", 0.7014, 0.0086, 0.7264], ["Sn", 0.7958, 0.9101, 0.8391], ["O", 0.7485, 0.1805, 0.3035], ["O", 0.3979, 0.8291, 0.3288], ["O", 0.8526, 0.7569, 0.4523], ["O", 0.6818, 0.3426, 0.1193], ["Zr", 0.1515, 0.1184, 0.3896], ["Sn", 0.1553, 0.5792, 0.0564], ["O", 0.6428, 0.817, 0.5838], ["O", 0.4281, 0.4554, 0.198], ["O", 0.6038, 0.3907, 0.3484], ["O", 0.9778, 0.1631, 0.3361], ["O", 0.7975, 0.3077, 0.8546], ["Sn", 0.0253, 0.7956, 0.9806], ["O", 0.0095, 0.276, 0.0061], ["O", 0.1022, 0.5017, 0.899], ["O", 0.805, 0.0076, 0.4763], ["Sn", 0.4382, 0.4517, 0.0309], ["Sn", 0.9195, 0.4755, 0.5437], ["O", 0.3911, 0.8956, 0.8419], ["O", 0.5481, 0.4241, 0.5739], ["O", 0.9037, 0.2089, 0.6297], ["O", 0.5697, 0.9548, 0.407], ["O", 0.1798, 0.2227, 0.5257], ["Sn", 0.0117, 0.238, 0.1778], ["O", 0.7399, 0.7381, 0.8073], ["Sn", 0.5014, 0.7906, 0.4668], ["Sn", 0.449, 0.0077, 0.287], ["O", 0.0889, 0.8239, 0.5368], ["Sn", 0.6478, 0.9972, 0.5594], ["O", 0.9255, 0.3806, 0.2101], ["Sn", 0.7078, 0.4162, 0.9681], ["O", 0.0668, 0.9405, 0.8763], ["O", 0.8218, 0.3569, 0.4528], ["O", 0.7731, 0.5446, 0.3215], ["Sn", 0.9651, 0.3843, 0.8761], ["O", 0.0139, 0.6736, 0.1032], ["O", 0.5397, 0.3545, 0.9288], ["Zr", 0.7595, 0.1803, 0.7398], ["O", 0.9019, 0.1042, 0.1051], ["O", 0.7192, 0.7192, 0.1198], ["O", 0.6841, 0.1801, 0.5604], ["O", 0.5837, 0.2212, 0.7575], ["O", 0.4547, 0.2095, 0.4399], ["O", 0.1736, 0.4741, 0.1894], ["O", 0.1811, 0.219, 0.2363], ["Sn", 0.7649, 0.3693, 0.2683], ["O", 0.4761, 0.6219, 0.5147], ["O", 0.8716, 0.8734, 0.9931], ["Sn", 0.4033, 0.5139, 0.6431], ["O", 0.0617, 0.2145, 0.8111], ["O", 0.8404, 0.8958, 0.2709], ["O", 0.8948, 0.873, 0.6813], ["Zr", 0.1012, 0.5833, 0.7326], ["O", 0.2314, 0.5297, 0.6347], ["O", 0.0974, 0.9338, 0.3359], ["Zr", 0.9533, 0.9057, 0.4374], ["O", 0.3238, 0.3054, 0.9921]]}, "structure_after_r2scan": {"lattice_angstrom": [[11.25, 0.113, 0.456], [0.113, 11.571, -0.078], [0.456, -0.078, 11.345]], "sites_fractional": [["Sn", 0.5132, 0.2524, 0.5935], ["O", 0.8525, 0.0773, 0.8551], ["Sn", 0.4558, 0.9419, 0.9844], ["Zr", 0.6436, 0.5343, 0.4455], ["Sn", 0.075, 0.8515, 0.7169], ["O", 0.2267, 0.6762, 0.363], ["O", 0.4887, 0.0645, 0.6164], ["Sn", 0.0799, 0.1546, 0.6482], ["Zr", 0.2473, 0.8358, 0.4123], ["O", 0.1668, 0.9981, 0.6842], ["Sn", 0.3099, 0.1597, 0.1002], ["O", 0.6146, 0.0017, 0.1719], ["O", 0.3861, 0.3473, 0.7065], ["O", 0.8414, 0.5051, 0.947], ["O", 0.4415, 0.1131, 0.9656], ["O", 0.1747, 0.7453, 0.0016], ["O", 0.7587, 0.5634, 0.576], ["Sn", 0.207, 0.5101, 0.3564], ["O", 0.648, 0.7, 0.369], ["O", 0.2995, 0.5663, 0.9761], ["O", 0.9883, 0.4279, 0.7058], ["Sn", 0.8046, 0.727, 0.6242], ["O", 0.9649, 0.6307, 0.626], ["Sn", 0.3462, 0.9885, 0.6909], ["Sn", 0.0046, 0.1021, 0.9401], ["O", 0.4389, 0.6175, 0.7719], ["Zr", 0.7999, 0.709, 0.2564], ["O", 0.6251, 0.8997, 0.9448], ["O", 0.3618, 0.9844, 0.138], ["O", 0.3129, 0.0216, 0.3888], ["O", 0.5778, 0.5582, 0.9915], ["O", 0.3083, 0.1384, 0.7737], ["O", 0.3635, 0.8573, 0.5635], ["O", 0.1438, 0.1209, 0.0483], ["Sn", 0.8476, 0.1852, 0.4545], ["O", 0.4504, 0.7634, 0.9963], ["O", 0.2086, 0.7349, 0.7494], ["Sn", 0.4531, 0.3287, 0.3159], ["Sn", 0.7788, 0.0276, 0.2079], ["O", 0.0581, 0.461, 0.4353], ["O", 0.3356, 0.4227, 0.4234], ["O", 0.0335, 0.0467, 0.5181], ["Sn", 0.6321, 0.7205, 0.971], ["Sn", 0.4152, 0.2455, 0.8497], ["O", 0.9949, 0.7252, 0.8305], ["Sn", 0.3284, 0.7182, 0.8746], ["O", 0.4372, 0.1835, 0.2164], ["O", 0.6937, 0.0111, 0.7297], ["Sn", 0.7832, 0.9131, 0.8402], ["O", 0.7595, 0.1835, 0.3003], ["O", 0.4214, 0.8294, 0.324], ["O", 0.8701, 0.7544, 0.4515], ["O", 0.6973, 0.3358, 0.1131], ["Zr", 0.1609, 0.1122, 0.3889], ["Sn", 0.1275, 0.5817, 0.0613], ["O", 0.647, 0.8206, 0.5873], ["O", 0.422, 0.451, 0.2004], ["O", 0.6133, 0.3982, 0.3373], ["O", 0.9878, 0.1489, 0.3329], ["O", 0.7869, 0.3143, 0.8448], ["Sn", 0.0013, 0.8002, 0.9901], ["O", 0.9704, 0.2701, 0.0074], ["O", 0.0857, 0.5013, 0.9066], ["O", 0.8143, 0.011, 0.4701], ["Sn", 0.4157, 0.458, 0.0332], ["Sn", 0.922, 0.4736, 0.5484], ["O", 0.3707, 0.8938, 0.8376], ["O", 0.5521, 0.4246, 0.5679], ["O", 0.903, 0.2087, 0.6232], ["O", 0.5816, 0.9546, 0.4098], ["O", 0.1828, 0.2194, 0.5226], ["Sn", 0.0275, 0.2207, 0.1699], ["O", 0.7329, 0.7406, 0.8085], ["Sn", 0.5172, 0.7912, 0.4634], ["Sn", 0.4671, 0.0087, 0.2866], ["O", 0.0985, 0.8236, 0.5393], ["Sn", 0.6518, 0.9972, 0.5606], ["O", 0.9519, 0.367, 0.2215], ["Sn", 0.6921, 0.4192, 0.9672], ["O", 0.06, 0.9393, 0.8885], ["O", 0.8235, 0.3617, 0.4564], ["O", 0.791, 0.5393, 0.3053], ["Sn", 0.9548, 0.3799, 0.8771], ["O", 0.9766, 0.6795, 0.12], ["O", 0.529, 0.3575, 0.9329], ["Zr", 0.7549, 0.1801, 0.7413], ["O", 0.9201, 0.0827, 0.1101], ["O", 0.7094, 0.7171, 0.1202], ["O", 0.6875, 0.1795, 0.5613], ["O", 0.578, 0.226, 0.7555], ["O", 0.4731, 0.2099, 0.4359], ["O", 0.1759, 0.4866, 0.1875], ["O", 0.1941, 0.2179, 0.2404], ["Sn", 0.7797, 0.367, 0.2553], ["O", 0.4848, 0.6239, 0.5113], ["O", 0.8447, 0.8775, 0.9975], ["Sn", 0.4027, 0.5148, 0.6382], ["O", 0.0534, 0.216, 0.8082], ["O", 0.8581, 0.886, 0.266], ["O", 0.8943, 0.8736, 0.6835], ["Zr", 0.0908, 0.5838, 0.7387], ["O", 0.229, 0.5307, 0.6369], ["O", 0.117, 0.9254, 0.3316], ["Zr", 0.9636, 0.9014, 0.4351], ["O", 0.3133, 0.3094, 0.9998]]}, "run_times": ["r²SCAN and HSE06 on the channel's crystal in our DFT code (8 atoms): 8 s on 16 vCPUs (Intel Xeon).", "melt, quench and vibrations of the glass with PET-MAD, 6 runs (105 atoms): 1,659 to 2,196 s each on 4 vCPUs (AMD EPYC).", "r²SCAN relaxation of the glass in our DFT code, 6 runs (105 atoms): 96 to 334 s each on 16 vCPUs (AMD EPYC, Intel Xeon).", "levels of the glass in our DFT code, once with HSE06 and twice with dielectric-dependent PBE0, 6 runs (105 atoms): 301 to 720 s each on 16 vCPUs (AMD EPYC, Intel Xeon).", "melt and quench of the insulator on the channel with PET-MAD, 10 runs (285 atoms): 817 to 1,565 s each on 16 vCPUs (AMD EPYC, Intel Xeon).", "r²SCAN relaxation of the stack in our DFT code, 10 runs (381 atoms): 225 to 1,182 s each on 16 vCPUs (Intel Xeon)."]}